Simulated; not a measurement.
{"formula": "Cs2AgVS4", "space_group": "Fddd", "property": "an insulator's quasiparticle gap, as photoemission measures it", "method": {"name": "a repeat of G₀W₀, starting from the crystal as relaxed in r²SCAN+rVV10", "program": "VASP 6.6.1", "settings": {"start": "r²SCAN"}, "as_run": ["G₀W₀ was repeated only on a coarser k-mesh and with the smaller bases, with no estimate of the repeat's own error. The corrections for finer meshes and for the largest basis are our DFT code's in both results, and are unchecked."], "by_quantity": ["band gap, least direct gap: G₀W₀ from r²SCAN"], "the_first_calculation_in_general": "One step of many-body perturbation theory corrects a starting functional's band edges for screened exchange and correlation. Excitons, phonons and spin–orbit coupling, which usually lower absorption edges, are left out. Started from r²SCAN it averaged 0.1 eV above 24 simple solids' measured gaps, and started from HSE06 0.3, scattering by 0.2. From r²SCAN, shallow filled d levels left gaps too narrow, by 1.4 eV in CuCl and 0.5 in ZnO, probably partly because our basis is incomplete. Our DFT code calculates the quasiparticle levels. Our own scripts extrapolate them in plane waves and k-points, interpolate the corrections onto the crystal's denser bands, and for heavy atoms may estimate spin–orbit coupling from its effect in r²SCAN."}, "caution": "Some of these results are doubtful; see the notes after them.", "values": {"band_gap_by_G₀W₀_from_r²SCAN_in_eV": 2.87, "least_direct_gap_by_G₀W₀_from_r²SCAN_in_eV": 3.02, "excess_of_the_least_direct_gap_over_the_band_gap_by_G₀W₀_from_r²SCAN_in_eV": 0.15}, "structure": {"origin_choice": 2, "cell": {"a": 5.812, "b": 13.916, "c": 23.981}, "sites": [["Cs", "16g", 0.125, 0.125, 0.4448], ["Ag", "8a", 0.125, 0.125, 0.125], ["V", "8b", 0.125, 0.125, 0.625], ["S", "32h", 0.0799, 0.2823, 0.9283]], "relaxed_in": "r²SCAN+rVV10", "starting_structure": "a measured one from the Crystallography Open Database"}, "notes_on_the_results": {"notes": ["VASP repeated G₀W₀ from r²SCAN on the ground state's structure, with its own PAW files, on 3 k-points. A band edge lies off that mesh, so the two codes are taken to differ there as they do on it. VASP also repeated the runs that extrapolate the basis, up to a cutoff of 165 eV in the screening, on a coarse mesh. The corrections for finer meshes and higher cutoffs are our DFT code's.", "Band gap by G₀W₀: 2.87 eV with VASP's runs in place of those of our DFT code, against 2.89 from our DFT code alone. The least direct gap is 3.02 eV, against 3.05.", "G₀W₀ was repeated only on a coarser k-mesh and with the smaller bases, with no estimate of the repeat's own error. The corrections for finer meshes and for the largest basis are our DFT code's in both results, and are unchecked."]}, "run_times": {"this_calculation": ["VASP, G₀W₀@r²SCAN quasiparticle energies with their ground state, 2 runs (16 atoms, 3 k-points): 18 min (1,168 bands, 100 eV screening cutoff) and 23 min (1,264 bands, 105 eV screening cutoff) on 16 vCPUs.", "VASP, G₀W₀@r²SCAN quasiparticle energies with their ground state (16 atoms, 3 k-points, 2,400 bands, 165 eV screening cutoff): 28 min on 60 vCPUs (Intel Xeon).", "Together these used 39 vCPU-hours."]}}